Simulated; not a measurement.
{"formula": "C14H19NO3S", "space_group": "P-1", "property": "band gap", "method": {"name": "HSE06, without phonons or spin–orbit coupling, but for the values that name the coupling", "program": "dft", "known_error": "In our tests on crystals of molecules or rare-gas atoms, HSE06's gap was 2 to 4.6 eV narrower than our G₀W₀'s and 3.8 narrower than one measured band gap, though 0.3 above one edge of absorption."}, "notes": ["Coordinates of k are in the reciprocal axes of the conventional cell."], "structure": {"cell": {"a": 5.25, "b": 10.731, "c": 11.139, "alpha": 94.86, "beta": 90, "gamma": 91.59}, "sites": [["C", "2i", -0.0024, 0.1956, 0.4177], ["C", "2i", 0.0636, 0.9951, 0.7674], ["C", "2i", 0.0732, 0.6936, 0.0428], ["C", "2i", 0.1059, 0.095, 0.8696], ["C", "2i", 0.1158, 0.8179, 0.1179], ["C", "2i", 0.1223, 0.9966, 0.3211], ["C", "2i", 0.152, 0.093, 0.4132], ["C", "2i", 0.1911, 0.7949, 0.6687], ["C", "2i", 0.1877, 0.7765, 0.2406], ["C", "2i", 0.2201, 0.8903, 0.7608], ["C", "2i", 0.2386, 0.4909, 0.3511], ["C", "2i", 0.2851, 0.6122, 0.0849], ["C", "2i", 0.2947, 0.886, 0.3213], ["C", "2i", 0.4371, 0.2124, 0.1542], ["H", "2i", 0.024, 0.269, 0.4898], ["H", "2i", 0.0154, 0.7375, 0.2819], ["H", "2i", 0.0811, 0.7013, 0.9457], ["H", "2i", 0.1129, 0.3466, 0.9348], ["H", "2i", 0.0957, 0.5506, 0.3953], ["H", "2i", 0.1388, 0.0511, 0.953], ["H", "2i", 0.152, 0.434, 0.2755], ["H", "2i", 0.2174, 0.516, 0.0935], ["H", "2i", 0.2812, 0.1496, 0.854], ["H", "2i", 0.2824, 0.8679, 0.0836], ["H", "2i", 0.3125, 0.7148, 0.6633], ["H", "2i", 0.2955, 0.0863, 0.4822], ["H", "2i", 0.3215, 0.4315, 0.4148], ["H", "2i", 0.317, 0.8617, 0.4138], ["H", "2i", 0.3214, 0.1979, 0.0731], ["H", "2i", 0.3146, 0.2137, 0.2335], ["H", "2i", 0.4483, 0.6089, 0.0244], ["H", "2i", 0.455, 0.6991, 0.8452], ["H", "2i", 0.4848, 0.9124, 0.2902], ["O", "2i", 0.3352, 0.4919, 0.768], ["O", "2i", 0.3979, 0.891, 0.8498], ["O", "2i", 0.4196, 0.3333, 0.5979], ["N", "2i", 0.3659, 0.6754, 0.2039], ["S", "2i", 0.4877, 0.5873, 0.2995]], "relaxed_in": "r²SCAN+rVV10", "starting_structure": "a measured one from the Crystallography Open Database"}, "values": {"band_gap_eV": 4.89, "gap_type": "direct", "valence_top_at": "zone-boundary point k = (0.5, −0.5, 0.5)", "conduction_bottom_at": "zone-boundary point k = (0.5, −0.5, 0.5)", "least_direct_gap_eV": 4.89, "band_gap_with_spin_orbit_eV": 4.89}, "ground_state": {"method": "r²SCAN+rVV10", "program": "dft", "energy_above_hull_meV_per_atom": 169, "band_gap_eV": 4.09, "magnetic_order": "none"}, "notes_on_the_results": {"notes": ["Spin–orbit coupling doesn't change the gap in r²SCAN on this structure, and so is taken not to change HSE06's."]}, "run_times": {"this_property": ["HSE06 single point with band energies (76 atoms, 12 k-points, bands at 5 k-points): 62 s on 32 vCPUs (Intel Xeon).", "r²SCAN single point, 2 runs (76 atoms): 15 s (16 k-points) and 29 s (63 k-points) on 16 vCPUs (Intel Xeon).", "r²SCAN single point with band energies, 2 runs (76 atoms, 16 k-points): 22 s (bands at 96 k-points) and 38 s (bands at 31 k-points) on 16 vCPUs.", "r²SCAN+SOC single point with band energies (76 atoms, 16 k-points, with a search for the band edges over many further k-points): 65 s on 16 vCPUs (Intel Xeon).", "Together these used 78 vCPU-minutes.", "Of these, the runs added for a study of the band edges with spin–orbit coupling (methods run: r²SCAN, r²SCAN+SOC) used 45 vCPU-minutes.", "A calculation may also rest on runs that weren't added for it."]}}